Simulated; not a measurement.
{"formula": "AgGa2O2(PO4)", "space_group": "C2/c", "property": "orbital make-up of the electronic states", "method": {"name": "r²SCAN, with Löwdin's projections of the states", "program": "our DFT code", "known_error": "In our tests on 61 crystals, our DFT code and VASP agreed within 0.05 eV on a centre and 1 point on a share nine times in ten, but another choice of orbitals often changes a share by 10 to 60% of itself, and typically moves a centre by 0.1 eV, or by 0.3 for an early metal's d and 0.7 for a metal's p."}, "notes": ["Our DFT code projects the states on free atoms' orbitals, made orthogonal by Löwdin's method, and our own script averages over energy, so counts and shares are approximate.", "A shell's centre is the mean energy of the middle 80% of its filled states, over all its element's atoms, and its marks are the means around their 10% and 90% points. Its count includes its share of the bonds, so a formally empty shell has one too.", "What a shell has below the lowest energy that is counted, as in the 2s bands of N, O and F, is left out, so its count can be short.", "Energies are from the valence-band top, and states are counted down to −12 eV, or −17 for Ga 4s. A shell may have gaps between its marks, so its centre is a mean and needn't be a level. Weight in a distant band can pull a mark far out, and the centre too.", "The shares of the highest filled and the lowest empty state are means over any states that are degenerate with them. Those within 0.3 eV can differ, since a flatter band nearby can outweigh that state.", "The remaining notes are on the crystal's structure and ground state.", "r²SCAN puts Cu's and Ag's filled d levels too high, so such a compound's gap is typically 0.8 to 1.5 eV too narrow, and can close."], "caution": "Some of these results are doubtful; see the notes after them.", "values": {"filled_shells": {"Ag 4d": {"electrons_per_atom": 9.9, "centre_eV": -1.22, "lower_mark_eV": -2.8, "upper_mark_eV": -0.3}, "Ga 4s": {"electrons_per_atom": 0.5, "centre_eV": -6.8, "lower_mark_eV": -9.6, "upper_mark_eV": -3.6}, "Ga 4p": {"electrons_per_atom": 0.8, "centre_eV": -4.68, "lower_mark_eV": -7.9, "upper_mark_eV": -2.1}, "P 3p": {"electrons_per_atom": 1.1, "centre_eV": -6.28, "lower_mark_eV": -8.0, "upper_mark_eV": -3.5}, "O 2p": {"electrons_per_atom": 5.0, "centre_eV": -3.51, "lower_mark_eV": -7.2, "upper_mark_eV": -1.1}}, "shares_within_0.3_eV_of_the_valence_band_top_percent": {"Ag 4d": 62, "O 2p": 34, "P 3p": 1, "the rest": 3}, "shares_within_0.3_eV_of_the_conduction_band_bottom_percent": {"Ga 4s": 24, "O 2p": 5, "Ga 4p": 2, "Ag 4d": 1, "the rest": 68}, "shares_of_the_highest_filled_state_percent": {"Ag 4d": 59, "O 2p": 38, "the rest": 3}, "shares_of_the_lowest_empty_state_percent": {"Ga 4s": 25, "O 2p": 3, "Ag 4d": 1, "the rest": 71}}, "structure": {"cell": {"a": 8.742, "b": 11.152, "c": 5.715, "beta": 114.52}, "sites": [["Ag", "4e", 0, 0.099, 0.25], ["Ga", "8f", 0.1313, 0.4197, 0.153], ["P", "4e", 0, 0.8052, 0.25], ["O", "8f", 0.0889, 0.2676, 0.9956], ["O", "8f", 0.1264, 0.1104, 0.7052], ["O", "8f", 0.1266, 0.4418, 0.4725]], "relaxed_in": "r²SCAN", "starting_structure": "a calculated one from the Alexandria database"}, "ground_state": {"method": "r²SCAN", "program": "our DFT code", "energy_above_hull_meV_per_atom": 75, "magnetic_order": "none"}, "notes_on_the_results": {"notes": ["The rest of the states lies in shells that aren't named, such as most elements' outer s, or in no orbital, as between the atoms. At the conduction-band bottom it is so large that the named shells are a poor description. Most metals' empty p shells aren't projected on, so their neighbours' counts and shares take in part of that weight."]}, "run_times": {"this_property": ["Our DFT code, r²SCAN single point with density of states (20 atoms, 80 k-points, 891-point k-mesh for the density of states): 42 s on 16 vCPUs (AMD EPYC)."]}}